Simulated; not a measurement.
{"formula": "Mn12Fe17", "space_group": "I-43m", "property": "a calculation that gave no result", "of": {"calculation": "magnetocrystalline anisotropy", "settings": {"functional": "r2SCAN", "self-consistent": false}}, "method": {"name": "magnetocrystalline anisotropy, for the crystal as relaxed in r²SCAN", "program": "dft"}, "notes": ["The remaining notes are on the crystal's structure and ground state.", "r²SCAN puts the magnetic metals Cr, Fe and Co too low in energy beside many of their compounds, so one that has been made can seem unstable, most of all where that element is among its competing phases.", "r²SCAN can give a metal moments that are too large, or that the real one lacks, and can choose the wrong order.", "r²SCAN's large moments on Mn made several metals' volumes over 5% too large in our tests."], "caution": "The crystal's structure or ground state is in some doubt; see the notes after the results.", "structure": {"cell": {"a": 8.954}, "sites": [["Mn", "24g", 0.0904, 0.0904, 0.2796], ["Fe", "2a", 0, 0, 0], ["Fe", "8c", 0.3154, 0.3154, 0.3154], ["Fe", "24g", 0.1392, 0.1392, 0.5396]], "relaxed_in": "r²SCAN", "starting_structure": "a calculated one from the Alexandria database"}, "ground_state": {"method": "r²SCAN", "program": "dft", "energy_above_hull_meV_per_atom": 180, "magnetic_order": "ferrimagnetic"}, "notes_on_the_results": {"notes": ["The anisotropy is not settled, since the spins' response to spin–orbit coupling comes out unstable. An unstable response may be the method's fault, or the calculated collinear order may be no minimum.", "The remaining notes are on the crystal's structure and ground state.", "A non-collinear magnetic order, of which none was calculated, is likely to be lower.", "In its magnetic order, a distortion strains the crystal by up to 0.5% and shifts atoms by up to 0.10 Å, which is averaged out in the structure that is given."]}, "run_times": {"this_calculation": ["r²SCAN single point with force-theorem magnetic anisotropy, stopped by an error, 2 runs (29 atoms, 5×5×5 k-mesh, spin-polarised): 11 to 14 min each on 16 vCPUs (AMD EPYC).", "r²SCAN single point with force-theorem magnetic anisotropy, stopped by an error (29 atoms, 5×5×5 k-mesh, spin-polarised): 29 min on 32 vCPUs (Intel Xeon).", "Together these used 22 vCPU-hours."]}}